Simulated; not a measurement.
{"formula": "SrCuSn4", "space_group": "P2_1/m", "property": "Mössbauer parameters", "of": {"nucleus": "119Sn"}, "method": {"name": "r²SCAN", "program": "dft", "known_error": "In our tests its isomer shifts missed 27 measured ones by 0.12 mm/s on average, and its splittings were typically a quarter off, and too large for tin(II)."}, "notes": ["The parameters are for atoms at rest. Velocities are for the γ ray of 23.87 keV. The splitting has the sign of eQVzz, for the excited level's tabulated quadrupole moment Q of −132 mb (Stone, IAEA, INDC(NDS)-0833, 2021). A site's number counts its element's sites in the structure's order.", "The isomer shift is against CaSnO₃ or SnO₂, from the density at the nucleus by a straight line that is fitted to the measured shifts of 27 sites. How well it ranks similar crystals hasn't been tested.", "Spin–orbit coupling is left out, which can move the gradients at and beside Sn. In our tests it moved some heavy elements' by next to nothing, and Bi's in Bi₂Se₃ by over half.", "Where the asymmetry is near 1, the signs and Vzz's axis say little.", "The remaining notes are on the crystal's structure and ground state.", "r²SCAN puts grey tin, the reference for Sn, about 0.1 eV per atom too far below white tin, the metal (against the real difference in Mehl et al., arXiv:2010.07168). So a metal's formation energy can be about 0.1 eV too high for each Sn atom, as our fit to measured intermetallics also finds, with a wide scatter. That changes its energy above the hull only where elemental Sn is a competing phase."], "caution": "The crystal's structure or ground state is in some doubt; see the notes after the results.", "values": {"sites": {"Sn1": {"isomer_shift_mm_per_s": 2.41, "quadrupole_splitting_mm_per_s": -1.16, "Vzz_1e21_V_per_m2": 12.3, "asymmetry": 0.93, "Vzz_axis": "at 49° to its shortest bond (to Sn)"}, "Sn2": {"isomer_shift_mm_per_s": 2.45, "quadrupole_splitting_mm_per_s": -1.12, "Vzz_1e21_V_per_m2": 13.5, "asymmetry": 0.03, "Vzz_axis": "along a"}, "Sn3": {"isomer_shift_mm_per_s": 2.37, "quadrupole_splitting_mm_per_s": -0.94, "Vzz_1e21_V_per_m2": 11.3, "asymmetry": 0.09, "Vzz_axis": "towards a neighbouring Cu"}}, "mean_isomer_shift_mm_per_s": 2.4}, "structure": {"cell": {"a": 4.361, "b": 6.748, "c": 10.906, "beta": 101.37}, "sites": [["Sr", "2e", 0.3911, 0.25, 0.7836], ["Cu", "2e", 0.696, 0.25, 0.3909], ["Sn", "2a", 0, 0, 0], ["Sn", "2e", 0.5703, 0.25, 0.1407], ["Sn", "4f", 0.1991, 0.0178, 0.3972]], "relaxed_in": "r²SCAN", "starting_structure": "a calculated one from the Alexandria database"}, "ground_state": {"method": "r²SCAN", "program": "dft", "energy_above_hull_meV_per_atom": 84, "magnetic_order": "none"}, "notes_on_the_results": {"notes": ["By Löwdin's projections, Sn1's valence shell holds 1.49 s and 2.58 p electrons, of which the p orbital along the axis of Vzz holds 0.74 electrons, and the two across it 0.92 each on average; Sn2's valence shell holds 1.54 s and 2.56 p electrons, of which the p orbital along the axis of Vzz holds 0.72 electrons, and the two across it 0.92 each on average; Sn3's valence shell holds 1.53 s and 2.70 p electrons, of which the p orbital along the axis of Vzz holds 0.81 electrons, and the two across it 0.94 each on average. These counts move charge from anions to cations, so they compare only between sites with like neighbours, and to about 0.03 electron. In our tests such counts followed large changes of a gradient, but not always those of about 10%. In a few test crystals an s electron was worth about +3.6 mm/s of shift, and a p electron −0.4.", "The remaining notes are on the crystal's structure and ground state.", "The crystal's relaxation moved far from the starting structure.", "The crystal's structure is within 0.1 Å of space group Cmcm."]}, "run_times": {"this_property": ["r²SCAN single point with electric field gradients, 2 runs (12 atoms): 16 s (288 k-points) and 21 s (600 k-points) on 16 vCPUs (AMD EPYC).", "r²SCAN single point (12 atoms, 300 k-points): 21 s on 16 vCPUs (AMD EPYC).", "Together these used 15 vCPU-minutes."]}}